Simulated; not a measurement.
{"formula": "Sr3Se2S", "space_group": "P-3m1", "property": "lattice thermal conductivity", "of": {"temperature_K": 600}, "method": {"name": "the phonons' Boltzmann equation with three-phonon, four-phonon and isotope scattering, and wave-like tunnelling between branches, on forces from r²SCAN+rVV10", "program": "The DFT code, phono3py 4.13 and FourPhonon 1.3, with our own scripts for the force constants", "known_error": "In our test of r²SCAN near 300 K on 44 crystals that are bonded in three dimensions, it lay typically 13% above single crystals' measured values and 50% above polycrystals', and one in ten was off by a factor of 2."}, "notes": ["Se and S are ordered here on sites with like surroundings, over which a real sample may mix them at random. The conductivity is the ordered model's. Scattering by disorder is left out, so the disordered alloy's may be several times lower, above all where it mixes unlike masses.", "The conductivity is a mean over directions, for the perfect lattice as it is at 0 K, whether or not that survives to this temperature.", "The force constants were fitted to the forces in 124 randomly displaced supercells, with Born charges found by perturbation theory with r²SCAN.", "The strongest bonds set the cubic forces' share, which says little of a loosely held atom.", "The carriers' medians are weighted by the heat that each mode carries, and that of the free path needn't be the product of the other two. These medians follow whichever modes still carry the heat, so more scattering can raise them.", "Branches are counted from the lowest at each wavevector.", "The phonons' mesh has 2,023 wavevectors, and a listed mode's share of the heat is that of all its equivalent wavevectors together. The modes nearest Γ also stand for the longer waves that the mesh misses, so their shares, and those of the lowest frequencies, depend on the mesh. The four-phonon rates are sampled at random, so the lifetime and share of a mode that is scattered mostly that way can be far off.", "Tunnelling between branches is in the conductivity, and is left out of the shares of the heat and of the medians.", "An element's sites are numbered in the order in which the structure lists them.", "Wavevectors q are in the reciprocal axes of the conventional cell.", "The remaining notes are on the crystal's structure and ground state.", "The gap in r²SCAN+rVV10 is typically 20 to 30% too narrow, by our tests."], "values": {"conductivity_W_per_m_K": 4.0, "conductivity_by_axis_W_per_m_K": {"a": 4.0, "b": 4.0, "c": 3.9}, "isotopically_pure_conductivity_W_per_m_K": 4.0, "conductivity_in_100_nm_grains_W_per_m_K": 3.1, "conductivity_by_axis_within_one_100_nm_grain_W_per_m_K": {"a": 3.2, "b": 3.2, "c": 2.9}, "frequency_below_which_heat_is_carried_in_100_nm_grains_cm-1": {"50%": 75, "90%": 120}, "percent_of_heat_by_the_lowest_three_branches_in_100_nm_grains": 60, "lattice_thermal_diffusivity_mm2_per_s": 2.8, "isochoric_heat_capacity_MJ_per_m3_K": 1.4, "heat_carriers": {"median_free_path_nm": 16, "median_speed_km_per_s": 2.2, "median_lifetime_ps": 7.1, "percent_of_heat_capacity_that_carries_half_the_heat": 4.4}, "frequency_below_which_heat_is_carried_cm-1": {"50%": 68, "90%": 115}, "percent_of_heat_by_frequency_cm-1": {"0 to 20": 9, "20 to 40": 15, "40 to 60": 18, "60 to 80": 23, "80 to 100": 18, "100 to 120": 9, "120 to 140": 4, "over 140": 4}, "percent_of_heat_by_branch": {"1": 28, "2": 20, "3": 18, "4": 7, "5": 8, "6": 4, "7 to 18": 15}, "modes_that_carry_the_most_heat": [{"branch": 1, "at": "q = (1/17, 0, 1/7)", "equivalent_wavevectors": 6, "frequency_cm-1": 16, "speed_km_per_s": 2.3, "lifetime_ps": 170, "percent_of_heat": 2.6}, {"branch": 2, "at": "q = (1/17, 0, 1/7)", "equivalent_wavevectors": 6, "frequency_cm-1": 16, "speed_km_per_s": 2.3, "lifetime_ps": 150, "percent_of_heat": 2.4}, {"branch": 3, "at": "q = (0, 0, 1/7)", "equivalent_wavevectors": 2, "frequency_cm-1": 19, "speed_km_per_s": 4.3, "lifetime_ps": 99, "percent_of_heat": 2.0}, {"branch": 1, "at": "q = (1/17, 1/17, 0)", "equivalent_wavevectors": 6, "frequency_cm-1": 22, "speed_km_per_s": 2.4, "lifetime_ps": 140, "percent_of_heat": 1.9}, {"branch": 3, "at": "q = (1/17, 0, 0)", "equivalent_wavevectors": 6, "frequency_cm-1": 24, "speed_km_per_s": 4.8, "lifetime_ps": 14, "percent_of_heat": 1.1}, {"branch": 1, "at": "q = (2/17, 1/17, 1/7)", "equivalent_wavevectors": 12, "frequency_cm-1": 34, "speed_km_per_s": 2.2, "lifetime_ps": 54, "percent_of_heat": 1.1}, {"branch": 3, "at": "q = (0, 1/17, 1/7)", "equivalent_wavevectors": 6, "frequency_cm-1": 31, "speed_km_per_s": 4.4, "lifetime_ps": 17, "percent_of_heat": 1.0}, {"branch": 1, "at": "q = (0, 1/17, 2/7)", "equivalent_wavevectors": 6, "frequency_cm-1": 24, "speed_km_per_s": 2.4, "lifetime_ps": 65, "percent_of_heat": 0.9}], "heat_capacity_weighted_anharmonic_linewidth_percent_of_frequency": 2.2, "that_linewidth_without_four_phonon_scattering_percent": 1.2, "cubic_forces_at_classical_thermal_displacements_percent_of_harmonic": 26, "four_phonon_percent_of_heat_carrying_phonons_scattering": 18, "tunnelling_percent_of_conductivity": 5}, "structure": {"cell": {"a": 4.359, "c": 10.686}, "sites": [["Sr", "1a", 0, 0, 0], ["Sr", "2d", "1/3", "2/3", 0.3406], ["Se", "2d", "1/3", "2/3", 0.8297], ["S", "1b", 0, 0, 0.5]], "relaxed_in": "r²SCAN+rVV10", "starting_structure": "a calculated one from the Open Quantum Materials Database"}, "ground_state": {"method": "r²SCAN+rVV10", "program": "dft", "energy_above_hull_meV_per_atom": 5, "magnetic_order": "none"}, "notes_on_the_results": {"notes": ["The conductivity would be 31% higher without four-phonon scattering, and 2% lower in the relaxation-time approximation.", "Our own correction for the longest sound waves, which phono3py's mesh samples poorly, gives 5% of the conductivity.", "The grains' walls are taken to scatter every phonon. The conductivity in grains includes 0.19 W/(m K) of tunnelling, which was calculated again with the walls' scattering added to the modes' widths. The values by axis within one grain include tunnelling.", "Tunnelling isn't calculated again for the mean values without four-phonon scattering and with one isotope of each element, but is held at 0.19 W/(m K).", "By the fitted force constants, the lowest optical mode at Γ is 82 cm⁻¹, moving the atoms mostly perpendicular to c, with 64% of its kinetic energy on Sr (64% on Sr2) and 36% on Se; and the lowest mode of the waves that double the cell, at A, is 45 cm⁻¹, moving the atoms mostly perpendicular to c, with 55% of its kinetic energy on Sr (36% on Sr1 and 19% on Sr2) and 45% on Se. A mode can be low because its atoms are heavy, so these shares needn't show which atom is held most loosely.", "A separate calculation of its harmonic spectrum, by frozen waves, found no imaginary mode at its own wavevectors."]}, "run_times": {"this_property": ["Drawing of randomly displaced supercells: 1 s on 4 vCPUs (AMD EPYC).", "r²SCAN+rVV10 single point, 94 runs: from 6 s (24 atoms, 12 k-points) to 26 s (30 atoms, 36 k-points) on 16 vCPUs (AMD EPYC), summing to 15 min.", "r²SCAN+rVV10 single point, 34 runs: from 11 s (18 atoms, 16 k-points) to 20 s (18 atoms, 18 k-points) on 4 vCPUs, summing to 9.2 min.", "r²SCAN DFPT permittivity and Born charges with their ground state (6 atoms, 81 k-points, further k-points of its own for the field's response): 27 s on 4 vCPUs (AMD EPYC).", "phono3py and FourPhonon, phonon Boltzmann transport with three-phonon scattering and randomly sampled four-phonon processes, after a fit of force constants to given forces (6 atoms, 2,023 three-phonon q-points): 2.8 min on 16 vCPUs (AMD EPYC).", "Together these used 5.5 vCPU-hours."]}}